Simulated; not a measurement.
{"formula": "RbCaYBr6", "space_group": "P-31c", "property": "refractive index and optical absorption", "method": {"name": "r²SCAN+rVV10 by independent particles, moved to HSE06's gap, without excitons, local fields, phonons or spin–orbit coupling", "program": "dft", "known_error": "In our tests on 54 crystals with direct gaps over 1.2 eV, it missed the refractive index measured below the gap by 3% on average, while Abbe numbers were about a quarter too high, and absorption near the edge was often only half the measured."}, "notes": ["The onsets rest on HSE06's gap, which is too narrow in such halides, and leave out excitons, which lower a real edge and so take back part of that error. In our tests on five, that gap lay from 1.5 eV under the measured edge of absorption to 0.3 above it.", "The remaining notes are on the crystal's structure and ground state.", "The gap of a halide in r²SCAN+rVV10 is typically 25 to 35% too narrow, by our tests."], "caution": "Some of these results are doubtful; see the notes after them.", "values": {"refractive_index_at_long_wavelengths": 1.72, "electronic_permittivity": 2.95, "refractive_index_at_589_nm": 1.75, "refractive_index_at_589_nm_by_polarisation": {"across c": 1.75, "along c": 1.74}, "birefringence_at_long_wavelengths": 0.008, "birefringence_at_589_nm": 0.008, "abbe_number": 33, "onset_of_direct_absorption_at_1_per_μm_eV": 5.82, "onset_above_band_gap_eV": 0.02, "onset_of_direct_absorption_at_10_per_μm_eV": 5.91, "direct_absorption_at_589_nm_per_μm": 0, "efficiency_of_an_ideal_solar_cell_0.5_μm_thick_by_direct_absorption_percent": 0.0}, "structure": {"cell": {"a": 7.393, "c": 14.17}, "sites": [["Rb", "2b", 0, 0, 0], ["Ca", "2c", "1/3", "2/3", 0.25], ["Y", "2d", "2/3", "1/3", 0.25], ["Br", "12i", 0.0087, 0.3803, 0.6347]], "relaxed_in": "r²SCAN+rVV10", "starting_structure": "a calculated one from the Alexandria database"}, "ground_state": {"method": "r²SCAN+rVV10", "program": "dft", "energy_above_hull_meV_per_atom": 14, "magnetic_order": "none"}, "notes_on_the_results": {"notes": ["Every transition is moved up by 0.79 eV, which makes the least direct gap 5.82 eV, as in HSE06. The band gap in HSE06 is 5.80 eV, and without phonons nothing is absorbed between the two.", "The transition across r²SCAN+rVV10's least direct gap, at M, is forbidden or nearly so: its Kane energy 2|p|²/m is under 0.01 eV. The first transition at that point whose mean Kane energy is 1 eV or more lies 0.23 eV higher. But absorption is strong just above that gap, so the transition across the least direct gap doesn't describe the edge.", "The polarisations' onsets lie close together: their spread, from where one reaches 1 per μm to where all do, is 0.01 eV.", "Up to 13 eV, the mean ε₂, smoothed by 0.1 eV, has peaks of 4.0 at 6.3 eV, 4.0 at 7.6 eV, 4.3 at 8.9 eV and 2.6 at 12.6 eV.", "Spin–orbit coupling, which is left out, narrows the band gap by 0.09 eV, and may move the onsets by as much."]}, "run_times": {"this_property": ["HSE06 single point with band energies (18 atoms, 12 k-points, bands at 4 k-points): 18 s on 16 vCPUs (AMD EPYC).", "r²SCAN+rVV10 single point with independent-particle optics (18 atoms, 32 k-points, 205 bands, k·p interpolation between the k-points): 63 s on 4 vCPUs (AMD EPYC).", "r²SCAN+rVV10 single point with independent-particle optics (18 atoms, 32 k-points, 1 k-point for the optics, 80 empty bands): 29 s on 4 vCPUs (AMD EPYC).", "Together these used 11 vCPU-minutes."]}}